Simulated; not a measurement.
{"formula": "NaLuS2", "space_group": "R-3m", "property": "relaxed structure and ground state", "method": {"name": "rVV10", "program": "VASP 6.6.1", "in_general": "The crystal is relaxed with density functional theory in VASP, a plane-wave PAW code, using rVV10, a nonlocal van der Waals functional, with spin. DFT starts from a learned potential's guess (PET-MAD or PET-OMat) where that lies near the starting structure, and from the starting structure too where the guess goes far. A few collinear magnetic orders are tried wherever a moment survives, and the relaxation keeps the starting symmetry unless such an order lowers it. All this is at 0 K, for perfectly ordered crystals, without zero-point energy, spin–orbit coupling or a Hubbard U. VASP gives the energies, forces and stresses, and our own optimiser moves the atoms and the cell, with the stress corrected for the finite cutoff."}, "values": {"volume_Å3_per_atom": 21.86, "density_g_per_cm3": 4.98, "formation_energy_eV_per_atom": -1.906, "band_gap_eV": 2.25, "least_direct_gap_eV": 3.18, "magnetic_order": "none"}, "structure": {"cell": {"a": 3.911, "c": 19.81}, "sites": [["Na", "3a", 0, 0, 0], ["Lu", "3b", 0, 0, 0.5], ["S", "6c", 0, 0, 0.2424]], "relaxed_in": "rVV10", "starting_structure": "a measured one from the Crystallography Open Database", "before_relaxation": {"space_group": "R-3m", "cell": {"a": 3.891, "c": 19.85}, "sites": [["Na", "3a", 0, 0, 0], ["Lu", "3b", 0, 0, 0.5], ["S", "6c", 0, 0, 0.2415]]}}, "measured": ["Measured at 300 K: a = 3.891 Å and c = 19.850 Å (Fábry et al., Acta Crystallographica C, 2014; COD 2019541). The relaxed volume is 0.8% larger. In the measured cell, the relaxed fractional coordinates put every atom within 0.02 Å of its measured place."], "notes_on_the_results": {"notes": ["Relaxed NaLuS₂: space group R-3m, 4 atoms in the primitive cell, 21.86 Å³ per atom, 4.98 g/cm³", "Neighbours: Na has 6 S at 2.89 Å [NaS₆ octahedron, angles 85 to 95°]. Lu has 6 S at 2.71 Å [LuS₆ octahedron]. S has 3 Lu at 2.71 Å and 3 Na at 2.89 Å. The shortest Na–Na distance is 3.91 Å, Lu–Lu 3.91 Å and Na–Lu 4.00 Å.", "Formation energy: −1.906 eV per atom, from bcc Na (space group Im-3m), hcp Lu (space group P6_3/mmc) and orthorhombic S₈ (space group Fddd).", "Magnetism: no moments survive from a start with parallel spins.", "Band gap (rVV10): 2.25 eV, indirect, from Γ to the zone-boundary point k = (0, 0.5, 1). The least direct gap is 3.18 eV, at the zone-boundary point k = (0, 0.5, 1). Here k is in the reciprocal axes of the conventional cell."]}, "run_times": {"this_calculation": ["VASP, rVV10 single point, 2 runs (4 atoms): 19 s (64 k-points, spin-polarised, light settings) and 29 s (256 k-points) on 16 vCPUs (Intel Xeon).", "The learned potential PET-OMat, finite-difference Hessian to precondition DFT's relaxation (4 atoms): 9 s on 4 vCPUs (AMD EPYC).", "VASP, rVV10 relaxation (4 atoms, 64 k-points, 3 steps): 42 s on 16 vCPUs (Intel Xeon).", "VASP, rVV10 single point with band energies (4 atoms, 108 k-points, bands at 96 k-points): 27 s on 16 vCPUs (Intel Xeon).", "Together these used 32 vCPU-minutes."]}}